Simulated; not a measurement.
{"material": "amorphous SiO₂/largely crystalline HfO₂ with an oxide layer of 75% Ga and 25% C", "family": "dipole layers between amorphous silica and largely crystalline hafnia", "design": {"dopant": "C", "codopant": "Ga", "share": 75}, "added_cations_1e14_per_cm2": {"C": 1.81, "Ga": 5.44}, "method": "Learned potentials made this structure. NEP89 quenched the two films, and PET-MAD relaxed them, and then, with every mass set to 25 u, melted the middle of the stack at 5000 K, held it at 3200 K for 4.5 ps, cooled it to 1400 K in 9 ps and then to 100 K, and relaxed it. r²SCAN at 500 eV (PAW, Γ point, dipole correction) then relaxed it for up to 12 steps, towards 0.12 eV/Å. Atoms tagged 0 stayed where the potentials put them, and those tagged 2 moved as one body. The undoped stacks' and crystalline oxides' values were calculated beforehand in the DFT code, with the same PAW files. A threshold shift is the vacuum step of a blank, which is the same stack with a layer of HfO₂, less this stack's. In trials with C alone, no chain of bonds joined the silica to the hafnia in 12 of 16 cells. The shift of such a cell is that of two separate faces with the oxide between them, and not of a bonded gate stack. About half of the carbon was free CO₂.", "check_against_measurements": "This method missed its check: for six elements, differences between mean shifts were 0.32 V off, where 0.25 was allowed and predicting no change gives 0.44. That supports a large change's direction, and not its size. The other quantities are unchecked. No measured shift was compared for C. No measured shift was compared for Ga.", "limits": "There is no silicon channel, gate metal or fixed charge, and the layer was put at the interface by hand. The potentials have no explicit long-range electrostatics. PET-MAD's energies favour large dipoles more than r²SCAN's do, so it probably exaggerates differences between layers. The slab's free faces can set its gap. The melt's height is fixed by an assumed volume for each oxide, which the added thickness mostly repeats.", "note": "This is one small glass. Its step scatters from glass to glass by 0.6 to 1.2 V, depending on the layer, so only the mean of many is a prediction. A state's shares are as the DFT code divides it among the atoms, and another division would give other shares.", "zero_of_the_shifts": "The blank only adds HfO₂ to HfO₂, which should shift nothing, yet its vacuum step lies 0.26 ± 0.05 V from that of the stack with no layer, for an unknown cause. So the zero of these shifts is unsure by about that much, and those from the blank were mostly more negative than the measured ones.", "threshold_shift_of_all_cells_V": {"mean": 0.051, "standard_error": 0.082, "cells": 126, "mean_from_the_stack_with_no_layer": 0.314}, "r2SCAN": {"vacuum_step_hafnia_less_silica_eV": -1.589, "slab_gap_eV": 4.094, "highest_filled_state_shares": {"O": 0.95, "Si": 0.0, "Hf": 0.03, "Ga": 0.02, "C": 0.0}, "lowest_empty_state_shares": {"O": 0.5, "Si": 0.02, "Hf": 0.17, "Ga": 0.27, "C": 0.03}, "threshold_shift_V": 0.22, "largest_force_left_eV_per_angstrom": 0.333, "dopants": {"C": {"effective_coordination_number": 2.93, "oxygen_bond_angstrom": 1.28, "share_of_its_oxygens_on_Si": 0.33, "share_of_its_oxygens_on_Hf": 0.17}, "Ga": {"effective_coordination_number": 4.59, "oxygen_bond_angstrom": 1.904, "share_of_its_oxygens_on_Si": 0.33, "share_of_its_oxygens_on_Hf": 0.48}}, "Si_O_Si_bridges": 43, "oxygens_on_one_Si": 10, "O_O_bonds": 0}, "structure_from_the_learned_potentials": {"cell_angstrom": [10.5, 10.5, 29.0], "elements": "O O Si O O O O Si Si O O Si O O O Si O O Si Si Si O O Si O O O Si O O Si Si O O O O O Si Si O O O Si Si O O Si O O Si O O O O O O O O O Si O Si Si O O O O Si Si O O Si Hf O O O Hf Hf O O O Hf O Hf O Hf Hf O O Hf Hf O O O O Hf O O O O Hf Hf O Hf Hf O O O O O O O O O Hf Hf Hf Hf O O O O O Hf O O Hf O O O O Hf O O O Hf Hf O O O Hf O O O O Ga C Ga O O O C O Ga O Ga O O O O Ga O O Ga O", "tags": "100010111010110001101101111100110011101101010001000101011110010100001000112212121111212222222122211212122112112211121222122111111112122211221221111111111111111111111", "positions_angstrom": [[9.767, 2.757, 10.594], [0.514, 7.755, 8.038], [7.578, 5.099, 6.076], [5.448, 2.96, 7.431], [1.502, 7.518, 14.662], [6.96, 9.418, 5.859], [0.428, 8.393, 10.776], [8.177, 2.556, 10.894], [2.8, 0.444, 9.639], [1.35, 4.02, 5.492], [1.038, 4.381, 14.144], [0.034, 3.964, 6.476], [1.526, 1.323, 10.241], [6.003, 9.219, 15.84], [3.249, 5.728, 5.722], [6.077, 6.374, 8.33], [7.47, 6.648, 5.503], [9.634, 6.503, 9.575], [0.518, 2.005, 11.308], [3.808, 7.034, 6.486], [5.907, 4.439, 10.381], [7.263, 3.594, 10.044], [5.039, 7.69, 5.658], [1.687, 9.12, 14.772], [0.918, 6.198, 12.135], [8.476, 9.095, 9.692], [1.283, 3.287, 12.175], [6.896, 4.096, 12.994], [6.71, 7.757, 7.763], [0.316, 5.029, 7.668], [8.034, 0.123, 9.251], [5.581, 8.456, 14.451], [4.504, 6.445, 7.86], [2.979, 3.756, 7.563], [10.404, 1.037, 12.437], [3.516, 10.338, 11.0], [8.646, 7.567, 11.834], [4.164, 3.02, 8.388], [9.386, 7.903, 10.422], [2.368, 9.763, 13.441], [4.05, 3.232, 5.24], [1.803, 6.298, 9.725], [5.555, 2.891, 5.824], [3.472, 9.308, 12.293], [9.461, 0.794, 8.67], [3.743, 1.508, 8.796], [9.966, 0.881, 7.141], [7.713, 1.034, 10.556], [0.534, 10.145, 6.828], [2.902, 4.169, 5.972], [2.411, 9.718, 8.568], [6.108, 5.988, 9.899], [6.595, 4.036, 5.312], [2.934, 7.907, 11.634], [0.008, 2.388, 6.864], [9.396, 6.909, 14.38], [6.218, 3.47, 14.38], [6.991, 7.906, 13.852], [4.869, 9.229, 13.139], [0.559, 6.25, 8.679], [9.084, 4.483, 5.911], [8.163, 7.006, 13.266], [1.488, 8.949, 7.482], [4.575, 3.843, 9.706], [8.576, 0.774, 6.331], [6.12, 1.372, 5.649], [6.996, 5.216, 7.612], [7.029, 0.372, 6.585], [1.559, 7.219, 11.095], [2.605, 8.134, 6.596], [6.599, 0.377, 8.21], [6.583, 7.89, 6.139], [1.774, 1.92, 18.565], [5.565, 9.026, 19.601], [6.516, 5.507, 23.752], [1.598, 0.259, 21.946], [4.3, 3.851, 19.623], [2.708, 9.006, 22.228], [5.974, 7.181, 17.978], [9.374, 3.758, 21.748], [6.816, 2.318, 16.179], [6.806, 9.101, 17.669], [0.326, 10.026, 14.989], [9.646, 3.701, 19.678], [4.074, 2.009, 23.717], [1.877, 9.057, 18.355], [0.122, 0.256, 23.334], [4.128, 0.26, 21.752], [9.323, 2.009, 23.708], [2.711, 2.009, 22.237], [7.958, 5.506, 22.224], [9.321, 5.512, 23.704], [6.518, 9.002, 23.753], [2.497, 9.114, 16.176], [1.265, 2.007, 23.76], [5.373, 0.253, 23.337], [4.125, 3.756, 21.753], [2.972, 5.543, 19.902], [0.588, 7.42, 17.833], [6.844, 3.754, 21.946], [4.463, 7.307, 19.608], [5.372, 7.254, 23.331], [8.356, 0.496, 17.96], [5.372, 3.755, 23.338], [7.96, 2.006, 22.23], [8.229, 5.439, 20.142], [5.795, 3.876, 18.129], [1.595, 3.757, 21.947], [5.462, 2.061, 19.848], [8.318, 8.976, 19.948], [9.372, 7.256, 21.741], [6.844, 0.255, 21.943], [0.252, 1.93, 19.917], [8.519, 6.792, 17.992], [6.885, 2.083, 18.375], [0.12, 3.757, 23.336], [9.703, 7.276, 19.602], [2.708, 5.509, 22.231], [1.264, 5.509, 23.754], [9.376, 0.261, 21.746], [0.211, 5.443, 19.6], [4.122, 7.254, 21.747], [6.517, 2.003, 23.757], [4.488, 0.248, 19.639], [8.183, 2.015, 20.061], [0.485, 0.222, 17.894], [9.559, 0.161, 19.645], [2.967, 2.038, 20.172], [3.017, 0.329, 18.242], [8.371, 3.75, 18.055], [3.298, 7.589, 17.997], [0.12, 7.256, 23.328], [5.832, 0.377, 18.011], [1.591, 7.257, 21.936], [4.075, 9.005, 23.703], [7.958, 9.006, 22.223], [6.96, 5.498, 18.558], [2.892, 3.58, 18.158], [6.842, 7.256, 21.935], [1.266, 9.004, 23.753], [1.587, 5.257, 17.919], [9.324, 9.007, 23.698], [4.073, 5.509, 23.708], [10.357, 5.378, 16.403], [2.627, 5.634, 16.363], [9.628, 7.14, 16.493], [1.358, 3.354, 13.484], [0.564, 6.185, 13.874], [8.806, 8.889, 16.583], [3.023, 8.996, 20.096], [5.526, 5.568, 19.98], [7.06, 3.224, 15.373], [0.35, 9.02, 19.799], [3.291, 7.269, 16.105], [7.877, 2.909, 12.462], [0.2, 1.186, 14.195], [4.567, 7.278, 14.856], [8.091, 3.995, 15.376], [9.754, 1.801, 15.682], [1.703, 2.313, 14.157], [9.581, 3.659, 16.503], [0.433, 3.405, 17.853], [7.689, 5.472, 13.092], [9.63, 0.076, 16.571], [5.664, 4.329, 11.98]]}, "structure_after_r2SCAN": {"cell_angstrom": [10.5, 10.5, 29.0], "elements": "O O Si O O O O Si Si O O Si O O O Si O O Si Si Si O O Si O O O Si O O Si Si O O O O O Si Si O O O Si Si O O Si O O Si O O O O O O O O O Si O Si Si O O O O Si Si O O Si Hf O O O Hf Hf O O O Hf O Hf O Hf Hf O O Hf Hf O O O O Hf O O O O Hf Hf O Hf Hf O O O O O O O O O Hf Hf Hf Hf O O O O O Hf O O Hf O O O O Hf O O O Hf Hf O O O Hf O O O O Ga C Ga O O O C O Ga O Ga O O O O Ga O O Ga O", "tags": "100010111010110001101101111100110011101101010001000101011110010100001000112212121111212222222122211212122112112211121222122111111112122211221221111111111111111111111", "positions_angstrom": [[9.732, 2.82, 10.425], [0.514, 7.755, 8.038], [7.578, 5.099, 6.076], [5.448, 2.96, 7.431], [1.582, 7.408, 14.455], [6.96, 9.418, 5.859], [0.375, 8.326, 10.783], [8.162, 2.593, 10.808], [2.78, 0.45, 9.582], [1.35, 4.02, 5.492], [1.452, 4.172, 13.958], [0.034, 3.964, 6.476], [1.463, 1.306, 10.046], [5.918, 9.166, 15.665], [3.249, 5.728, 5.722], [6.077, 6.374, 8.33], [7.47, 6.648, 5.503], [9.599, 6.492, 9.496], [0.472, 2.015, 11.095], [3.808, 7.034, 6.486], [5.884, 4.461, 10.357], [7.202, 3.589, 9.964], [5.039, 7.69, 5.658], [1.673, 9.016, 14.568], [0.796, 6.12, 12.172], [8.474, 9.102, 9.614], [1.334, 3.224, 11.917], [6.926, 4.139, 12.95], [6.71, 7.757, 7.763], [0.316, 5.029, 7.668], [8.029, 0.133, 9.233], [5.536, 8.405, 14.277], [4.504, 6.445, 7.86], [2.979, 3.756, 7.563], [10.333, 1.035, 12.201], [3.477, 10.329, 10.927], [8.507, 7.525, 11.655], [4.164, 3.02, 8.388], [9.347, 7.887, 10.333], [2.281, 9.736, 13.258], [4.05, 3.232, 5.24], [1.754, 6.237, 9.76], [5.555, 2.891, 5.824], [3.412, 9.263, 12.162], [9.461, 0.794, 8.67], [3.743, 1.508, 8.796], [9.966, 0.881, 7.141], [7.712, 1.053, 10.53], [0.534, 10.145, 6.828], [2.902, 4.169, 5.972], [2.411, 9.718, 8.568], [6.099, 6.009, 9.894], [6.595, 4.036, 5.312], [2.875, 7.838, 11.579], [0.008, 2.388, 6.864], [9.435, 7.181, 14.154], [6.189, 3.398, 14.258], [6.957, 7.966, 13.664], [4.784, 9.199, 13.025], [0.559, 6.25, 8.679], [9.084, 4.483, 5.911], [8.154, 7.068, 13.143], [1.488, 8.949, 7.482], [4.547, 3.86, 9.701], [8.576, 0.774, 6.331], [6.12, 1.372, 5.649], [6.996, 5.216, 7.612], [7.029, 0.372, 6.585], [1.471, 7.126, 11.142], [2.605, 8.134, 6.596], [6.599, 0.377, 8.21], [6.583, 7.89, 6.139], [1.896, 1.873, 18.183], [5.649, 8.93, 19.286], [6.648, 5.432, 23.397], [1.729, 0.184, 21.591], [4.5, 3.712, 19.316], [2.84, 8.931, 21.873], [6.017, 7.087, 17.663], [9.506, 3.682, 21.393], [6.892, 2.086, 15.914], [6.87, 9.01, 17.393], [0.306, 9.906, 14.757], [9.789, 3.675, 19.312], [4.206, 1.934, 23.362], [1.939, 8.976, 18.019], [0.254, 0.18, 22.978], [4.259, 0.184, 21.397], [9.454, 1.933, 23.353], [2.843, 1.933, 21.882], [8.09, 5.431, 21.869], [9.453, 5.436, 23.349], [6.649, 8.927, 23.398], [2.559, 9.035, 15.928], [1.397, 1.932, 23.405], [5.504, 0.178, 22.982], [4.256, 3.681, 21.398], [3.107, 5.425, 19.625], [0.539, 7.441, 17.406], [6.975, 3.679, 21.59], [4.565, 7.218, 19.264], [5.503, 7.179, 22.976], [8.517, 0.545, 17.67], [5.504, 3.68, 22.983], [8.092, 1.931, 21.875], [8.352, 5.382, 19.769], [5.939, 3.77, 17.798], [1.726, 3.682, 21.592], [5.608, 1.973, 19.565], [8.412, 8.913, 19.538], [9.504, 7.18, 21.386], [6.976, 0.18, 21.588], [0.39, 1.894, 19.527], [8.584, 6.661, 17.581], [7.036, 1.999, 18.077], [0.251, 3.681, 22.981], [9.766, 7.227, 19.199], [2.84, 5.433, 21.876], [1.396, 5.434, 23.399], [9.508, 0.185, 21.39], [0.351, 5.445, 19.247], [4.254, 7.179, 21.392], [6.649, 1.928, 23.402], [4.579, 0.176, 19.295], [8.335, 1.981, 19.743], [0.587, 0.142, 17.57], [9.698, 0.112, 19.307], [3.091, 1.939, 19.805], [3.106, 0.246, 17.899], [8.53, 3.683, 17.699], [3.192, 7.268, 17.735], [0.251, 7.181, 22.973], [5.971, 0.305, 17.762], [1.723, 7.182, 21.581], [4.206, 8.929, 23.348], [8.09, 8.93, 21.868], [7.055, 5.412, 18.193], [3.097, 3.508, 17.855], [6.974, 7.181, 21.58], [1.398, 8.928, 23.398], [1.951, 5.243, 17.829], [9.455, 8.932, 23.343], [4.204, 5.434, 23.353], [10.27, 5.343, 15.61], [2.58, 5.457, 16.046], [9.605, 7.159, 16.09], [1.587, 3.181, 13.216], [0.565, 5.91, 13.953], [8.756, 8.903, 16.353], [3.14, 8.906, 19.727], [5.64, 5.478, 19.64], [7.097, 3.044, 15.15], [0.455, 8.939, 19.479], [3.204, 7.096, 15.728], [7.918, 2.988, 12.367], [0.355, 1.065, 13.908], [4.619, 7.138, 14.65], [8.146, 3.769, 15.102], [9.982, 1.768, 15.406], [1.94, 2.044, 13.737], [9.751, 3.607, 16.128], [0.61, 3.488, 17.513], [7.707, 5.512, 13.147], [9.68, 0.044, 16.268], [5.687, 4.399, 11.955]]}, "run_times": ["melt and quench of 2 cells with the learned potential PET-MAD, 64 runs (165 atoms): 2,053 to 5,381 s each on 4 vCPUs (AMD EPYC, Intel Xeon).", "r²SCAN relaxation, 126 runs (165 atoms): 139 to 1,157 s each on 16 vCPUs (AMD EPYC, Intel Xeon).", "HSE06 single point, 4 runs (165 atoms): 400 to 751 s each on 16 vCPUs (AMD EPYC, Intel Xeon)."]}